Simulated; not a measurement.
{"formula": "La12Ni5Sn", "space_group": "Immm", "property": "relaxed structure and formation energy", "method": {"name": "r²SCAN", "program": "dft", "known_error": "On alloys and other crystals with few anions or none in our tests, it missed measured formation enthalpies by 0.05 eV per atom and volumes by 1.5% on average. Its competing phases and elements may have used any of our builds. Put on one zero, their energies agreed within 0.13 meV per atom in nine of ten, but about one magnetic run in fifty ended in another state."}, "notes": ["A learned potential took the relaxation's first steps, and DFT finished it. No distortion of lower symmetry was looked for, except any that an order of spins or orbitals brings, so the crystal may be unstable against one.", "The values with spin–orbit coupling rest on a further run, with no atom moved. All the others leave it out.", "The hull is built from a list of measured and predicted phases of these elements, in the same method. Most of those were relaxed by a learned potential and then loosely by DFT, which in a few left the potential's cell as it was.", "In our tests the cohesive energies of 22 transition metals missed by 0.4 eV per atom on average, and a compound carries its elements' errors in proportion.", "The states at the Fermi level are averaged over about 0.1 eV.", "A label such as La1 counts that element's sites, in the structure's order.", "The formation energy is relative to double hcp La, ferromagnetic fcc Ni and grey Sn.", "Our list of phases has no other structure of this formula, so none was compared.", "r²SCAN puts grey tin, the reference for Sn, about 0.1 eV per atom too far below white tin, the metal (against the real difference in Mehl et al., arXiv:2010.07168). So a metal's formation energy can be about 0.1 eV too high for each Sn atom, as our fit to measured intermetallics also finds, with a wide scatter. That changes its energy above the hull only where elemental Sn is a competing phase."], "values": {"formation_energy_eV_per_atom": -0.307, "energy_above_hull_meV_per_atom": 0, "cohesive_energy_eV_per_atom": 4.4, "band_gap_eV": 0.0, "states_at_fermi_level_per_eV_per_atom": 0.89, "unenhanced_sommerfeld_coefficient_mJ_per_K2_per_mol_of_atoms": 2.1, "density_g_per_cm3": 6.62, "volume_Å3_per_atom": 28.98, "magnetic_order": "none", "formation_energy_with_spin_orbit_eV_per_atom": -0.308, "band_gap_with_spin_orbit_eV": 0.0, "states_at_fermi_level_with_spin_orbit_per_eV_per_atom": 0.89, "dimensions_of_bonding": 3, "is_polar": false, "nearest_neighbours_Å": {"Ni–Ni": 2.66, "La–Ni": 2.77, "La–Sn": 3.56}, "neighbours": {"La1": "2 Ni at 2.77 and 2.79 Å (83° apart), 9 La at 3.67 to 3.97 Å and 1 Sn at 3.73 Å [1 more Ni at 3.71 Å]", "La2": "3 Ni (1 at 2.81 and 2 at 2.91 Å), 1 Sn at 3.56 Å and 10 La at 3.63 to 3.92 Å", "La3": "4 Ni (2 at 2.91, 1 at 3.52 and 1 at 3.56 Å, the nearest two 54° apart), 10 La at 3.62 to 3.97 Å and 1 Sn at 3.72 Å", "Ni1": "8 La (4 at 2.79 and 4 at 3.52 Å)", "Ni2": "1 Ni at 2.69 Å and 8 La (2 at 2.77, 4 at 2.91 and 2 at 3.56 Å)", "Ni3": "1 Ni at 2.66 Å and 6 La (2 at 2.81 and 4 at 2.91 Å)", "Sn": "12 La (4 at 3.56, 4 at 3.72 and 4 at 3.73 Å) [icosahedron]"}, "lowest_mixture_of_other_formulas": [{"formula": "La7Ni3", "space_group": "P6_3mc", "share_of_atoms": 0.528, "formation_energy_eV_per_atom": -0.2, "structure_is_from": "the Materials Project"}, {"formula": "La12Ni6Sn", "space_group": "Im-3", "share_of_atoms": 0.317, "formation_energy_eV_per_atom": -0.32, "structure_is_by_analogy": true}, {"formula": "La5NiSn2", "space_group": "Pbam", "share_of_atoms": 0.156, "formation_energy_eV_per_atom": -0.645, "structure_is_by_analogy": true}], "energy_above_that_mixture_meV_per_atom": 0}, "structure": {"cell": {"a": 9.737, "b": 10.085, "c": 10.626}, "sites": [["La", "8l", 0, 0.1847, 0.1957], ["La", "8m", 0.3135, 0, 0.3272], ["La", "8n", 0.3102, 0.1793, 0], ["Ni", "2a", 0, 0, 0], ["Ni", "4g", 0, 0.3667, 0], ["Ni", "4j", 0.5, 0, 0.1253], ["Sn", "2c", 0.5, 0.5, 0]], "relaxed_in": "r²SCAN", "before_relaxation": {"source": "a calculated one from the Alexandria database", "space_group": "Immm", "cell": {"a": 9.726, "b": 10.074, "c": 10.643}, "sites": [["La", "8l", 0, 0.1846, 0.1999], ["La", "8m", 0.3118, 0, 0.3263], ["La", "8n", 0.307, 0.1808, 0], ["Ni", "2a", 0, 0, 0], ["Ni", "4g", 0, 0.3657, 0], ["Ni", "4j", 0.5, 0, 0.1248], ["Sn", "2c", 0.5, 0.5, 0]]}}, "notes_on_the_results": {"notes": ["The relaxed crystal is itself among the listed phases, one from Alexandria.", "No lower state came from starting with parallel or opposed spins."]}, "run_times": {"relaxation_and_ground_state": ["The learned potential PET-OMat, first guess at the structure, which DFT may not use (18 atoms): 10 s on 4 vCPUs (AMD EPYC).", "r²SCAN single point, 2 runs (18 atoms): 50 s (3×3×3 k-mesh, spin-polarised) and 56 s (72 k-points, light settings) on 4 vCPUs.", "r²SCAN single point, 19 runs (18 atoms): from 14 s to 49 s (both of those: 72 k-points, spin-polarised, light settings) on 16 vCPUs, summing to 7.9 min.", "r²SCAN relaxation (18 atoms, 96 k-points, 6 steps): 30 s on 16 vCPUs (AMD EPYC).", "r²SCAN single point with band energies (18 atoms, 96 k-points, bands at 107 k-points): 48 s on 16 vCPUs (AMD EPYC).", "r²SCAN single point with density of states (18 atoms, 32 k-points, 256-point k-mesh for the density of states): 21 s on 16 vCPUs (AMD EPYC).", "r²SCAN+SOC single point with density of states (18 atoms, 32 k-points, 256-point k-mesh for the density of states): 73 s on 16 vCPUs (AMD EPYC).", "Together these used 3.0 vCPU-hours."]}}